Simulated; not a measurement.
{"formula": "Cu2PdGeSe4", "space_group": "I-42m", "property": "electric field gradients and quadrupole couplings", "method": {"name": "r²SCAN", "program": "dft", "known_error": "In our tests on 74 crystals, 83 quadrupole couplings of various elements lay typically 10% from the measured ones, and within 25% four times in five, though small ones can be far off."}, "notes": ["The gradients are for atoms at rest. Vzz is the tensor's principal value of largest size. A coupling is the size of eQVzz/h, for the isotope's tabulated quadrupole moment Q (Stone, IAEA, INDC(NDS)-0833, 2021)."], "caution": "Some of these results are doubtful; see the notes after them.", "structure": {"cell": {"a": 5.711, "c": 10.655}, "sites": [["Cu", "4d", 0, 0.5, 0.25], ["Pd", "2a", 0, 0, 0], ["Ge", "2b", 0, 0, 0.5], ["Se", "8i", 0.2438, 0.2438, 0.3704]], "relaxed_in": "r²SCAN", "starting_structure": "a calculated one from the Alexandria database"}, "values": {"sites": {"Cu": {"Vzz_1e21_V_per_m2": -0.86, "asymmetry": 0.0, "Vzz_axis": "along c", "isotope": "63Cu", "quadrupole_coupling_size_MHz": 4.55, "highest_NQR_line_MHz": 2.27}, "Pd": {"Vzz_1e21_V_per_m2": null}, "Ge": {"Vzz_1e21_V_per_m2": -0.94, "asymmetry": 0.0, "isotope": "73Ge", "quadrupole_coupling_size_MHz": 4.44, "highest_NQR_line_MHz": 0.74}, "Se": {"Vzz_1e21_V_per_m2": 23.7, "asymmetry": 0.35}}}, "ground_state": {"method": "r²SCAN", "program": "dft", "energy_above_hull_meV_per_atom": 93, "magnetic_order": "none"}, "notes_on_the_results": {"notes": ["In 10²¹ V/m², Vzz comes out as +0.24 (asymmetry 0.00) at Pd. That isn't given as a value, since it's what is left of large parts that cancel, on which our codes have disagreed.", "By Löwdin's projections, Cu's d orbitals hold 9.73 electrons, and dxy + dx²−y² − (dxz + dyz)/2 − dz² is −0.04, with z along the axis of Vzz. These counts move charge from anions to cations, so they compare only between sites with like neighbours, and to about 0.03 electron. A positive imbalance makes Vzz more positive, but uneven p orbitals, which aren't counted, often outweigh it.", "At Ge and Se, a coarser mesh of k-points may change the gradient by up to a quarter, or by 0.04 × 10²¹ V/m² where it is small."]}, "run_times": {"this_property": ["r²SCAN single point with electric field gradients (8 atoms, 2,304 k-points): 21 s on 16 vCPUs (AMD EPYC).", "r²SCAN single point with electric field gradients (8 atoms, 1,024 k-points): 66 s on 4 vCPUs (Intel Xeon).", "r²SCAN single point (8 atoms, 600 k-points): 61 s on 4 vCPUs (Intel Xeon).", "Together these used 14 vCPU-minutes."]}}